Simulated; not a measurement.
{"formula": "Na2LiVO4", "space_group": "Pmn2_1", "property": "spin–orbit splittings at the band edges", "method": {"name": "r²SCAN with spin–orbit coupling", "program": "dft", "known_error": "In our tests on 11 semiconductors with no atom heavier than tellurium, r²SCAN's split-off energies were typically 5% under the measured ones (in Carrier and Wei, arXiv:cond-mat/0403409), while its gaps are usually too narrow, and its spin splittings have had only one test against measurement (Sakano et al., arXiv:1205.3005)."}, "notes": ["The bands, and so the gap, were made self-consistent with spin–orbit coupling, with no atom moved.", "Coordinates of k are in the reciprocal axes of the conventional cell.", "The remaining notes are on the crystal's structure and ground state.", "In a chromate or an alkali metal's vanadate, the gap in r²SCAN can be too wide, as four were by 15 to 23% in our tests."], "caution": "The crystal's structure or ground state is in some doubt; see the notes after the results.", "structure": {"cell": {"a": 6.536, "b": 6.069, "c": 5.307}, "sites": [["Na", "4b", 0.2459, 0.1758, 0], ["Li", "2a", 0, 0.3501, 0.489], ["V", "2a", 0, 0.6611, 0.9856], ["O", "2a", 0, 0.4094, 0.1291], ["O", "2a", 0, 0.6255, 0.6675], ["O", "4b", 0.2191, 0.8052, 0.0646]], "relaxed_in": "r²SCAN", "starting_structure": "a calculated one from the Alexandria database"}, "values": {"r²SCAN_gap_without_the_coupling_eV": 4.39, "r²SCAN_gap_with_the_coupling_eV": 4.39, "valence_top_at": "near k = (0, 0, 0.33)", "conduction_bottom_at": "zone-boundary point k = (0.5, 0, 0.5)", "valence_spin_splitting_meV": 0, "conduction_spin_splitting_meV": 0, "conduction_spin_splitting_coefficient_α_eV_Å": "under 0.05"}, "ground_state": {"method": "r²SCAN", "program": "dft", "energy_above_hull_meV_per_atom": 21, "magnetic_order": "none"}, "notes_on_the_results": {"notes": ["Without the coupling, neither edge is a threefold level that lies clear of the other bands, so no split-off energy is given.", "Spins at the valence edge: the band's two branches lie within 1 meV of each other. The edge lies 0.197 Å⁻¹ from the zone-boundary point k = (0, 0, 0.5), where time reversal makes them meet, and 28 meV higher than the band there. That is more than the splitting, so the edge has been moved by something else, and no linear coefficient describes it.", "Spins at the conduction edge: the band's two branches lie within 1 meV of each other. Near the zone-boundary point k = (0.5, 0, 0.5) they have no splitting that is linear in k, or one with a coefficient under 0.05 eV Å. The fit gives about 0.006, which is too small to be resolved here.", "The remaining notes are on the crystal's structure and ground state.", "Another structure of this formula, one from our own calculations in space group Pc, lies 21 meV per atom below the crystal."]}, "run_times": {"this_property": ["r²SCAN+SOC single point with band energies (16 atoms, 48 k-points, with a search for the band edges over many further k-points): 50 s on 16 vCPUs (Intel Xeon)."]}}